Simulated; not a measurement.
{"material": "amorphous SiO₂/largely crystalline HfO₂ with an oxide layer of 75% Mg and 25% Zr", "family": "dipole layers between amorphous silica and largely crystalline hafnia", "design": {"dopant": "Zr", "codopant": "Mg", "share": 75}, "added_cations_1e14_per_cm2": {"Mg": 5.44, "Zr": 1.81}, "method": "Learned potentials made this structure. NEP89 quenched the two films, and PET-MAD relaxed them, and then, with every mass set to 25 u, melted the middle of the stack at 5000 K, held it at 3200 K for 4.5 ps, cooled it to 1400 K in 9 ps and then to 100 K, and relaxed it. r²SCAN at 500 eV (PAW, Γ point, dipole correction) then relaxed it for up to 12 steps, towards 0.12 eV/Å. Atoms tagged 0 stayed where the potentials put them, and those tagged 2 moved as one body. The undoped stacks' and crystalline oxides' values were calculated beforehand in the DFT code, with the same PAW files. A threshold shift is the vacuum step of a blank, which is the same stack with a layer of HfO₂, less this stack's.", "check_against_measurements": "This method missed its check: for six elements, differences between mean shifts were 0.32 V off, where 0.25 was allowed and predicting no change gives 0.44. That supports a large change's direction, and not its size. The other quantities are unchecked. No measured shift was compared for Zr.", "limits": "There is no silicon channel, gate metal or fixed charge, and the layer was put at the interface by hand. The potentials have no explicit long-range electrostatics. PET-MAD's energies favour large dipoles more than r²SCAN's do, so it probably exaggerates differences between layers. The slab's free faces can set its gap. The melt's height is fixed by an assumed volume for each oxide, which the added thickness mostly repeats.", "note": "This is one small glass. Its step scatters from glass to glass by 0.6 to 1.2 V, depending on the layer, so only the mean of many is a prediction. A state's shares are as the DFT code divides it among the atoms, and another division would give other shares.", "zero_of_the_shifts": "The blank only adds HfO₂ to HfO₂, which should shift nothing, yet its vacuum step lies 0.26 ± 0.05 V from that of the stack with no layer, for an unknown cause. So the zero of these shifts is unsure by about that much, and those from the blank were mostly more negative than the measured ones. This layer's mean shift is negative from the blank and positive from the stack with no layer, so the calculation doesn't show which way it moves a threshold.", "threshold_shift_of_all_cells_V": {"mean": -0.155, "standard_error": 0.074, "cells": 128, "mean_from_the_stack_with_no_layer": 0.11}, "r2SCAN": {"vacuum_step_hafnia_less_silica_eV": -2.719, "slab_gap_eV": 3.207, "highest_filled_state_shares": {"O": 0.95, "Si": 0.04, "Hf": 0.0, "Mg": 0.02, "Zr": 0.0}, "lowest_empty_state_shares": {"O": 0.4, "Si": 0.0, "Hf": 0.6, "Mg": 0.0, "Zr": 0.0}, "threshold_shift_V": 1.149, "largest_force_left_eV_per_angstrom": 0.152, "dopants": {"Mg": {"effective_coordination_number": 4.4, "oxygen_bond_angstrom": 2.032, "share_of_its_oxygens_on_Si": 0.5, "share_of_its_oxygens_on_Hf": 0.45}, "Zr": {"effective_coordination_number": 5.07, "oxygen_bond_angstrom": 2.085, "share_of_its_oxygens_on_Si": 0.2, "share_of_its_oxygens_on_Hf": 0.6}}, "Si_O_Si_bridges": 42, "oxygens_on_one_Si": 12, "O_O_bonds": 0}, "structure_from_the_learned_potentials": {"cell_angstrom": [10.5, 10.5, 28.0], "elements": "O Si Si O O Si Si O O Si O O O O O O Si Si O O O O O Si O O O O O Si O O Si Si Si O O O O O Si O Si O O Si O Si O O O O O O Si Si Si O Si O Si O O O O O Si Si Si O O O O O O O Hf O O Hf Hf O Hf O Hf O O Hf O O O Hf O O Hf O Hf O O Hf O O O O Hf O O O Hf Hf O O O Hf O Hf O Hf O O O Hf O Hf O Hf O O O Hf O O Hf O O Hf O Hf O O O Hf O O O O O Mg Mg O Zr Mg O Mg O O O Mg O O Zr Mg", "tags": "011101101001001000001100111100000101100011010011010001100011010011011000122121121211212112122221111211222212211222212111211221121211122122112122111111111111111111", "positions_angstrom": [[3.617, 1.126, 7.257], [10.311, 0.305, 11.961], [6.605, 1.727, 10.816], [7.591, 0.896, 9.802], [2.63, 7.328, 5.431], [7.366, 6.022, 11.223], [3.702, 1.181, 11.148], [6.095, 4.151, 5.668], [7.266, 2.245, 12.13], [1.507, 3.139, 6.053], [9.418, 0.23, 5.884], [1.872, 8.384, 9.757], [2.141, 4.634, 5.814], [0.182, 6.115, 5.876], [6.122, 3.062, 10.038], [10.441, 2.784, 5.721], [6.279, 2.517, 5.858], [1.749, 6.162, 6.207], [7.219, 9.412, 6.736], [8.988, 1.961, 7.807], [3.056, 10.277, 11.711], [9.056, 0.274, 13.054], [2.459, 2.173, 5.157], [8.832, 9.543, 6.837], [6.496, 0.493, 14.407], [4.619, 8.278, 11.094], [8.218, 7.394, 10.775], [2.263, 7.817, 12.237], [9.32, 8.074, 6.441], [2.61, 7.685, 8.526], [4.846, 8.746, 6.198], [6.202, 2.205, 7.457], [6.778, 5.261, 6.658], [6.904, 6.34, 14.262], [9.443, 6.507, 6.812], [10.054, 0.983, 10.464], [5.275, 0.794, 10.918], [1.699, 2.822, 7.648], [9.465, 6.393, 8.444], [7.808, 2.2, 5.406], [1.109, 8.043, 11.136], [5.942, 6.174, 10.483], [3.26, 8.761, 5.974], [0.254, 6.699, 10.802], [5.09, 1.649, 5.141], [9.194, 1.832, 6.183], [2.948, 1.556, 9.728], [3.581, 8.831, 12.258], [9.324, 9.931, 8.336], [8.539, 5.061, 10.56], [3.969, 6.852, 8.84], [2.619, 8.9, 7.452], [6.53, 4.688, 8.158], [0.142, 9.242, 11.635], [5.794, 1.428, 15.472], [3.077, 2.262, 8.284], [6.088, 8.315, 7.104], [6.265, 6.781, 6.613], [9.352, 6.41, 10.053], [0.881, 0.939, 13.104], [3.602, 1.123, 5.626], [3.516, 2.345, 12.207], [8.343, 5.433, 6.314], [1.749, 6.509, 7.814], [6.797, 7.95, 14.228], [7.966, 5.857, 15.387], [5.746, 3.326, 8.535], [9.039, 0.868, 9.116], [5.156, 7.438, 9.827], [5.972, 8.356, 8.736], [3.092, 10.142, 5.124], [4.138, 3.494, 8.384], [3.312, 0.755, 17.289], [0.214, 7.894, 20.853], [0.263, 9.645, 22.808], [9.088, 7.776, 17.143], [1.629, 9.644, 21.333], [3.737, 7.808, 16.89], [9.276, 9.578, 18.872], [6.877, 2.637, 21.351], [10.389, 7.82, 18.793], [5.466, 0.892, 20.863], [7.74, 2.746, 17.516], [4.019, 2.636, 18.77], [9.469, 4.388, 22.443], [9.28, 6.072, 18.953], [8.321, 9.641, 22.873], [10.403, 4.349, 18.831], [9.237, 2.697, 19.071], [7.989, 4.387, 21.064], [3.723, 4.457, 17.021], [6.877, 6.138, 21.351], [3.064, 9.642, 22.867], [8.323, 6.141, 22.873], [1.628, 2.643, 21.33], [6.56, 9.658, 19.098], [5.248, 7.896, 18.721], [4.372, 2.195, 15.259], [8.621, 0.956, 17.372], [6.881, 9.639, 21.346], [1.193, 7.634, 17.248], [3.995, 9.482, 18.89], [5.507, 2.637, 22.823], [5.462, 4.386, 20.865], [1.627, 6.144, 21.332], [2.743, 7.894, 21.049], [6.016, 0.748, 16.992], [7.992, 7.889, 21.059], [9.467, 7.89, 22.443], [5.094, 4.371, 18.798], [6.587, 6.198, 19.195], [5.463, 7.883, 20.864], [8.322, 2.637, 22.876], [9.47, 0.89, 22.442], [5.508, 6.135, 22.824], [2.412, 9.453, 17.29], [0.212, 4.392, 20.851], [4.943, 0.777, 18.743], [9.012, 9.672, 15.45], [7.259, 5.724, 12.804], [0.265, 2.643, 22.808], [2.448, 2.604, 17.237], [6.532, 2.614, 19.139], [4.21, 4.391, 22.445], [5.507, 9.639, 22.814], [2.584, 6.111, 17.571], [9.088, 4.287, 17.115], [2.746, 0.891, 21.047], [1.359, 6.103, 19.239], [4.211, 7.89, 22.445], [4.032, 6.171, 18.959], [1.18, 4.494, 17.239], [10.277, 0.95, 18.742], [2.742, 4.396, 21.049], [0.263, 6.141, 22.809], [7.925, 9.521, 17.341], [0.217, 0.897, 20.851], [4.212, 0.89, 22.443], [1.268, 9.642, 15.605], [5.408, 5.877, 14.776], [7.994, 0.89, 21.056], [7.813, 6.129, 17.412], [3.065, 2.642, 22.86], [3.065, 6.144, 22.864], [6.831, 2.732, 15.558], [1.283, 9.657, 19.012], [6.527, 7.877, 17.131], [5.206, 4.138, 15.604], [2.753, 1.993, 13.842], [4.102, 8.88, 13.75], [10.437, 0.649, 14.972], [10.494, 7.918, 15.582], [6.415, 4.495, 17.306], [7.676, 9.584, 13.845], [0.716, 1.308, 17.013], [0.333, 6.031, 14.978], [1.715, 2.949, 15.246], [4.904, 7.822, 15.07], [1.341, 2.653, 19.121], [9.511, 2.509, 14.838], [0.051, 4.22, 15.456], [7.898, 2.007, 13.804]]}, "structure_after_r2SCAN": {"cell_angstrom": [10.5, 10.5, 28.0], "elements": "O Si Si O O Si Si O O Si O O O O O O Si Si O O O O O Si O O O O O Si O O Si Si Si O O O O O Si O Si O O Si O Si O O O O O O Si Si Si O Si O Si O O O O O Si Si Si O O O O O O O Hf O O Hf Hf O Hf O Hf O O Hf O O O Hf O O Hf O Hf O O Hf O O O O Hf O O O Hf Hf O O O Hf O Hf O Hf O O O Hf O Hf O Hf O O O Hf O O Hf O O Hf O Hf O O O Hf O O O O O Mg Mg O Zr Mg O Mg O O O Mg O O Zr Mg", "tags": "011101101001001000001100111100000101100011010011010001100011010011011000122121121211212112122221111211222212211222212111211221121211122122112122111111111111111111", "positions_angstrom": [[3.617, 1.126, 7.257], [10.102, -0.046, 11.737], [6.587, 1.694, 10.756], [7.545, 0.871, 9.728], [2.63, 7.328, 5.431], [7.333, 5.637, 10.994], [3.709, 1.153, 11.108], [6.095, 4.151, 5.668], [7.238, 2.158, 12.094], [1.507, 3.139, 6.053], [9.418, 0.23, 5.884], [1.876, 8.343, 9.764], [2.141, 4.634, 5.814], [0.182, 6.115, 5.876], [6.125, 3.075, 10.044], [10.441, 2.784, 5.721], [6.279, 2.517, 5.858], [1.749, 6.162, 6.207], [7.219, 9.412, 6.736], [8.988, 1.961, 7.807], [3.135, 10.247, 11.886], [8.794, -0.222, 12.72], [2.459, 2.173, 5.157], [8.832, 9.543, 6.837], [6.252, -0.268, 13.806], [4.616, 8.202, 11.119], [8.274, 7.038, 10.926], [2.194, 7.743, 12.206], [9.32, 8.074, 6.441], [2.61, 7.685, 8.526], [4.846, 8.746, 6.198], [6.202, 2.205, 7.457], [6.778, 5.261, 6.658], [6.68, 5.596, 13.852], [9.443, 6.507, 6.812], [10.002, 0.878, 10.397], [5.25, 0.764, 10.809], [1.699, 2.822, 7.648], [9.465, 6.393, 8.444], [7.808, 2.2, 5.406], [1.08, 7.826, 11.052], [5.944, 6.109, 10.338], [3.26, 8.761, 5.974], [0.341, 6.412, 10.737], [5.09, 1.649, 5.141], [9.194, 1.832, 6.183], [2.922, 1.498, 9.71], [3.554, 8.694, 12.289], [9.324, 9.931, 8.336], [8.554, 4.791, 10.266], [3.969, 6.852, 8.84], [2.619, 8.9, 7.452], [6.53, 4.688, 8.158], [-0.05, 8.917, 11.367], [5.444, 0.441, 14.974], [3.077, 2.262, 8.284], [6.088, 8.315, 7.104], [6.265, 6.781, 6.613], [9.402, 6.182, 10.026], [0.64, 0.449, 12.921], [3.602, 1.123, 5.626], [3.448, 2.269, 12.198], [8.343, 5.433, 6.314], [1.749, 6.509, 7.814], [6.577, 7.208, 13.763], [7.782, 5.125, 14.935], [5.746, 3.326, 8.535], [8.997, 0.856, 9.06], [5.162, 7.413, 9.802], [5.972, 8.356, 8.736], [3.092, 10.142, 5.124], [4.138, 3.494, 8.384], [3.03, -0.068, 16.881], [-0.028, 7.083, 20.328], [0.021, 8.834, 22.283], [8.847, 7.018, 16.65], [1.387, 8.832, 20.808], [3.516, 6.991, 16.448], [9.017, 8.792, 18.377], [6.636, 1.825, 20.827], [10.153, 7.053, 18.277], [5.224, 0.08, 20.338], [7.609, 2.033, 16.924], [3.826, 1.817, 18.252], [9.227, 3.576, 21.919], [9.055, 5.314, 18.493], [8.079, 8.83, 22.348], [10.195, 3.594, 18.323], [9.026, 1.93, 18.53], [7.747, 3.575, 20.54], [3.525, 3.633, 16.503], [6.636, 5.326, 20.826], [2.822, 8.83, 22.343], [8.081, 5.33, 22.348], [1.386, 1.831, 20.806], [6.321, 8.836, 18.611], [4.985, 7.065, 18.221], [4.03, 1.238, 14.854], [8.333, 0.147, 16.879], [6.639, 8.827, 20.822], [0.969, 6.822, 16.75], [3.751, 8.654, 18.433], [5.266, 1.826, 22.299], [5.22, 3.575, 20.34], [1.385, 5.332, 20.808], [2.502, 7.082, 20.524], [5.674, -0.425, 16.389], [7.75, 7.077, 20.535], [9.226, 7.078, 21.918], [4.909, 3.533, 18.24], [6.356, 5.406, 18.688], [5.221, 7.071, 20.34], [8.08, 1.825, 22.352], [9.228, 0.079, 21.917], [5.266, 5.324, 22.299], [2.191, 8.625, 16.801], [-0.03, 3.581, 20.327], [4.717, -0.072, 18.212], [8.729, 8.892, 14.945], [7.081, 4.988, 12.422], [0.023, 1.831, 22.284], [2.239, 1.8, 16.768], [6.336, 1.783, 18.544], [3.969, 3.579, 21.92], [5.265, 8.828, 22.289], [2.372, 5.294, 17.067], [8.908, 3.616, 16.642], [2.504, 0.08, 20.522], [1.144, 5.299, 18.731], [3.969, 7.078, 21.92], [3.81, 5.323, 18.458], [0.973, 3.722, 16.752], [9.995, 0.154, 18.263], [2.5, 3.584, 20.524], [0.022, 5.33, 22.285], [7.637, 8.736, 16.839], [-0.025, 0.085, 20.326], [3.97, 0.078, 21.919], [0.969, 8.875, 15.183], [5.2, 5.133, 14.382], [7.752, 0.078, 20.532], [7.602, 5.363, 16.937], [2.823, 1.831, 22.335], [2.823, 5.333, 22.34], [6.425, 1.786, 15.211], [1.037, 8.838, 18.51], [6.248, 7.074, 16.608], [4.904, 3.277, 14.987], [2.492, 1.215, 13.447], [3.998, 8.567, 13.813], [10.134, -0.1, 14.689], [10.248, 7.145, 15.091], [6.248, 3.722, 16.779], [7.486, 8.823, 13.27], [0.466, 0.534, 16.574], [0.155, 5.294, 14.511], [1.488, 2.221, 14.839], [4.815, 7.137, 14.798], [1.127, 1.874, 18.637], [9.143, 1.759, 14.744], [-0.137, 3.481, 14.968], [7.622, 1.239, 13.588]]}, "run_times": ["melt and quench of 2 cells with the learned potential PET-MAD, 64 runs (162 atoms): 2,016 to 4,498 s each on 4 vCPUs (AMD EPYC, Intel Xeon).", "r²SCAN relaxation, 128 runs (162 atoms): 100 to 1,011 s each on 16 vCPUs (AMD EPYC, Intel Xeon).", "HSE06 single point, 4 runs (162 atoms): 415 to 846 s each on 16 vCPUs (AMD EPYC, Intel Xeon)."]}